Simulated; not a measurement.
{"formula": "C10H16Cl2N4O3", "space_group": "P-1", "property": "spin–orbit splittings at the band edges", "method": {"name": "r²SCAN with spin–orbit coupling", "program": "dft", "known_error": "In our tests on 11 semiconductors with no atom heavier than tellurium, r²SCAN's split-off energies were typically 5% under the measured ones (in Carrier and Wei, arXiv:cond-mat/0403409), while its gaps are usually too narrow, and its spin splittings have had only one test against measurement (Sakano et al., arXiv:1205.3005)."}, "notes": ["The bands, and so the gap, were made self-consistent with spin–orbit coupling, with no atom moved.", "The crystal has an inversion, which with time reversal keeps every level twofold, so no band's spins are split.", "Coordinates of k are in the reciprocal axes of the conventional cell.", "The remaining notes are on the crystal's structure and ground state.", "In a crystal of molecules, the gap in r²SCAN+rVV10 was typically 35 to 45% narrower than by G₀W₀ in our tests."], "structure": {"cell": {"a": 6.859, "b": 9.894, "c": 11.47, "alpha": 110.65, "beta": 95.8, "gamma": 106.14}, "sites": [["C", "2i", 0.0611, 0.4251, 0.3377], ["C", "2i", 0.2233, 0.1113, 0.6603], ["C", "2i", 0.2385, 0.25, 0.7537], ["C", "2i", 0.2499, 0.9436, 0.4475], ["C", "2i", 0.2528, 0.1592, 0.0804], ["C", "2i", 0.2813, 0.0944, 0.5423], ["C", "2i", 0.2963, 0.7425, 0.1412], ["C", "2i", 0.3172, 0.3871, 0.7357], ["C", "2i", 0.3685, 0.2351, 0.5305], ["C", "2i", 0.3858, 0.3756, 0.6219], ["H", "2i", 0.0918, 0.5304, 0.791], ["H", "2i", 0.1312, 0.525, 0.4285], ["H", "2i", 0.0949, 0.6384, 0.6587], ["H", "2i", 0.1562, 0.3514, 0.3256], ["H", "2i", 0.1705, 0.1145, 0.1431], ["H", "2i", 0.1897, 0.2537, 0.8413], ["H", "2i", 0.194, 0.0734, 0.9822], ["H", "2i", 0.1868, 0.8477, 0.4747], ["H", "2i", 0.188, 0.6796, 0.2802], ["H", "2i", 0.204, 0.5172, 0.1019], ["H", "2i", 0.2196, 0.263, 0.0861], ["H", "2i", 0.2922, 0.5645, 0.9766], ["H", "2i", 0.4039, 0.9649, 0.1711], ["H", "2i", 0.4214, 0.8397, 0.0223], ["H", "2i", 0.4518, 0.4791, 0.6063], ["H", "2i", 0.4599, 0.6973, 0.8424], ["O", "2i", 0.0522, 0.4713, 0.2332], ["O", "2i", 0.3251, 0.5196, 0.8202], ["O", "2i", 0.4708, 0.1899, 0.1169], ["N", "2i", 0.2522, 0.7721, 0.2579], ["N", "2i", 0.2607, 0.5967, 0.0664], ["N", "2i", 0.2909, 0.9199, 0.3365], ["N", "2i", 0.3684, 0.8567, 0.1053], ["Cl", "2i", 0.1274, 0.95, 0.694], ["Cl", "2i", 0.4669, 0.2407, 0.3976]], "relaxed_in": "r²SCAN+rVV10", "starting_structure": "a measured one from the Crystallography Open Database"}, "values": {"r²SCAN_gap_without_the_coupling_eV": 2.78, "r²SCAN_gap_with_the_coupling_eV": 2.78, "valence_top_at": "near k = (0.23, −0.42, 0.48)", "conduction_bottom_at": "near k = (0, 0.25, −0.25)", "valence_spin_splitting_meV": 0, "valence_spin_splitting_coefficient_α_eV_Å": 0, "conduction_spin_splitting_meV": 0, "conduction_spin_splitting_coefficient_α_eV_Å": 0}, "ground_state": {"method": "r²SCAN+rVV10", "program": "dft", "energy_above_hull_meV_per_atom": 289, "magnetic_order": "none"}, "notes_on_the_results": {"notes": ["Without the coupling, neither edge is a threefold level that lies clear of the other bands, so no split-off energy is given."]}, "run_times": {"this_property": ["r²SCAN single point, 2 runs (70 atoms): 14 s (18 k-points) and 28 s (72 k-points) on 16 vCPUs (Intel Xeon).", "r²SCAN single point with band energies, 2 runs (70 atoms, 18 k-points): 23 s (bands at 31 k-points) and 40 s (bands at 81 k-points) on 16 vCPUs (Intel Xeon).", "r²SCAN+SOC single point with band energies (70 atoms, 18 k-points, with a search for the band edges over many further k-points): 45 s on 16 vCPUs (Intel Xeon).", "Together these used 40 vCPU-minutes."]}}